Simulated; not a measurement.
{"formula": "Cs3YBi2", "space_group": "Ibam", "property": "electric field gradients and quadrupole couplings", "method": {"name": "r²SCAN+rVV10", "program": "dft", "known_error": "In our tests on 74 crystals, 83 quadrupole couplings of various elements lay typically 10% from the measured ones, and within 25% four times in five, though small ones can be far off."}, "notes": ["The gradients are for atoms at rest. Vzz is the tensor's principal value of largest size. A coupling is the size of eQVzz/h, for the isotope's tabulated quadrupole moment Q (Stone, IAEA, INDC(NDS)-0833, 2021, and for Bi arXiv:2503.19488). A site's number counts its element's sites in the structure's order. The gradients are calculated with harder PAW data than usual, which can change the gradients at elements other than Bi by about a tenth.", "Spin–orbit coupling is left out, which can move the gradients at and beside Bi. In our tests it moved some heavy elements' by next to nothing, and Bi's in Bi₂Se₃ by over half.", "The remaining notes are on the crystal's structure and ground state.", "The ground state's two gaps alone don't show whether spin–orbit coupling has inverted the bands.", "Without spin–orbit coupling, the gap in r²SCAN+rVV10 of a compound of Pb, Bi or Po can be far wider than the real one, as it is in PbTe and Bi₂Te₃.", "With spin–orbit coupling a gap in r²SCAN+rVV10 is usually too narrow, unless the bands are inverted, so it needn't be nearer the real one than the gap without."], "values": {"sites": {"Cs1": {"Vzz_1e21_V_per_m2": -14.7, "asymmetry": 0.18, "isotope": "133Cs", "quadrupole_coupling_size_MHz": 1.22, "highest_NQR_line_MHz": 0.26}, "Cs2": {"Vzz_1e21_V_per_m2": 7.56, "asymmetry": 0.7, "isotope": "133Cs", "quadrupole_coupling_size_MHz": 0.627, "highest_NQR_line_MHz": 0.127}, "Y": {"Vzz_1e21_V_per_m2": -4.28, "asymmetry": 0.2}, "Bi": {"Vzz_1e21_V_per_m2": 16.0, "asymmetry": 0.29, "Vzz_axis": "at 83° to its shortest bond (to Y)", "isotope": "209Bi", "quadrupole_coupling_size_MHz": 163, "highest_NQR_line_MHz": 27.0}}}, "structure": {"cell": {"a": 9.098, "b": 17.22, "c": 7.857}, "sites": [["Cs", "4a", 0, 0, 0.25], ["Cs", "8j", 0.2296, 0.3189, 0], ["Y", "4b", 0.5, 0, 0.25], ["Bi", "8j", 0.1871, 0.5984, 0]], "relaxed_in": "r²SCAN+rVV10", "starting_structure": "a guess, made by putting other elements into another crystal's structure, and relaxing or resizing it with learned potentials"}, "ground_state": {"method": "r²SCAN+rVV10", "program": "dft", "energy_above_hull_meV_per_atom": 10, "magnetic_order": "none"}, "notes_on_the_results": {"notes": ["By Löwdin's projections, Bi's p orbital along the axis of Vzz holds 1.30 electrons, and the two across it 1.35 each on average. These counts move charge from anions to cations, so they compare only between sites with like neighbours, and to about 0.03 electron. In our tests an imbalance of under 0.2 electron followed the gradient poorly."]}, "run_times": {"this_property": ["r²SCAN+rVV10 single point with electric field gradients (12 atoms, 72 k-points, 800 eV cutoff): 2.3 min on 4 vCPUs (Intel Xeon).", "r²SCAN+rVV10 single point (12 atoms, 72 k-points): 48 s on 4 vCPUs (Intel Xeon).", "Together these used 12 vCPU-minutes."]}}